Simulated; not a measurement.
{"formula": "MnNiAs4", "space_group": "P2/m", "property": "magnetic moments under pressure", "method": {"name": "r²SCAN, from cells of slightly less and more volume with the shape and atoms relaxed, at 0 K", "program": "dft", "known_error": "In our tests of r²SCAN on three strongly magnetic metals, the net moment's fall with pressure was within 12% of the measured one in two of them, but three times too small in YFe₂, and in 29 crystals whose d ln m/d ln V was 1 or more, another meta-GGA found no magnetic order in half, and typically differed by a factor of two in the rest."}, "notes": ["The remaining notes are on the crystal's structure and ground state.", "r²SCAN can give a metal moments that are too large, or that the real one lacks, and can choose the wrong order."], "caution": "The crystal's structure or ground state is in some doubt; see the notes after the results.", "values": {"log_moment_slope_with_log_volume": 2.07, "hydrostatic_bulk_modulus_GPa": 74.6}, "structure": {"cell": {"a": 4.97, "b": 3.476, "c": 5.971, "beta": 90.11}, "sites": [["Mn", "1a", 0, 0, 0], ["Ni", "1h", 0.5, 0.5, 0.5], ["As", "2m", 0.2002, 0, 0.38], ["As", "2n", 0.315, 0.5, 0.8637]], "relaxed_in": "r²SCAN", "starting_structure": "a calculated one from the Open Quantum Materials Database"}, "ground_state": {"method": "r²SCAN", "program": "dft", "energy_above_hull_meV_per_atom": 27, "magnetic_order": "antiferromagnetic"}, "notes_on_the_results": {"notes": ["With 2% less and more volume (steps of 0.02 in ln V), and the shape and atoms relaxed, in the same magnetic order, the pressure changes by +1.51 and −1.47 GPa, which is a bulk modulus of 74.6 GPa. Each 1% of volume changes a by 0.00%, b by 0.77% and c by 0.22%, and the angles too.", "The integral of the spin density's size, which is 0.65 μB per atom, changes by −4.29% when squeezed and by +3.99% when stretched, so d ln m/d ln V is 2.07.", "The remaining notes are on the crystal's structure and ground state.", "The crystal's relaxation moved far from the starting structure."]}, "run_times": {"this_property": ["r²SCAN relaxation in a fixed cell, 9 runs (12 atoms, 440 k-points, spin-polarised): from 17 s to 66 s (both of those: 2 steps) on 16 vCPUs, summing to 5.8 min."]}}